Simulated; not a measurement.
{"series": "Permittivity and gap: rutile TiO₂ with 1 Be for Ti in 16 formula units, made neutral, in the lowest arrangement found, stress-free", "what_changes": "what makes it neutral", "about": "These values are gathered from the members' own records, and the series may have further members that aren't given here. A pair of members is compared in the methods that have both. The methods disagree on it if two put it in opposite orders, each by more than any stated margin, and it's otherwise too close to tell if one is within that margin. Signs are counted likewise. A percentage is null where the mean size is within the margin. Agreement between methods doesn't show that they're right.", "quantities": [{"quantity": "1000 over the mean static permittivity", "methods_and_checks": ["DFT in VASP at 0 K, in small ordered cells, from structures that the learned potential PET-MAD proposed. Each functional has its own relaxations. A ferroelectric cell's permittivity is that of one frozen domain. So a dopant or strain that makes it more polar can lower it here, and yet raise it at room temperature, by bringing the Curie point nearer. No such permittivity has a check against measurements. Of the checks against measurements that bear on such cells, r²SCAN+rVV10 passed 1 and missed 3, as the members' records say. It missed the check of changes with doping and alloying. A doped cell is one arrangement in one shape of cell, either of which can decide the sign of a change. Undoped rutile TiO₂ is much too soft here. Its permittivity in r²SCAN+rVV10 is about 270 along a and 440 along c, against a measured 90 and 167 at room temperature, and 115 and 251 at 4 K (Samara and Peercy). So it probably turns polar too readily with strain or dopants. In PBEsol even the stress-free crystal distorts, by its vibration at (½, ½, ¼), which the real one doesn't."], "members": [{"member": "1 O vacancy", "note": "By formal charges, its ions' shifts give a polarisation in µC/cm² of 11.6 in r²SCAN+rVV10, 12.9 in PBEsol and 11.7 in the LDA. Its own record lists a doubt.", "r²SCAN+rVV10": 7.8, "PBEsol": 6.5, "LDA": 9.1}, {"member": "1 W for Ti", "note": "By formal charges, its ions' shifts give a polarisation in µC/cm² of 15.1 in r²SCAN+rVV10, 15.2 in PBEsol and 15.4 in the LDA. Its own record lists a doubt.", "r²SCAN+rVV10": 8.2, "PBEsol": 6.0, "LDA": 9.0}, {"member": "1 interstitial Be", "note": "Its own record lists a doubt.", "r²SCAN+rVV10": 6.9, "PBEsol": 4.7, "LDA": 7.7}, {"member": "2 F for O", "note": "By formal charges, its ions' shifts give a polarisation in µC/cm² of 11.4 in r²SCAN+rVV10, 11.2 in PBEsol and 12.3 in the LDA. Its own record lists a doubt.", "r²SCAN+rVV10": 8.1, "PBEsol": 6.6, "LDA": 9.1}, {"member": "2 Sb for Ti", "note": "By formal charges, its ions' shifts give a polarisation in µC/cm² of 10.9 in r²SCAN+rVV10, 9.9 in PBEsol and 11.9 in the LDA. Its own record lists a doubt.", "r²SCAN+rVV10": 9.3, "PBEsol": 7.4, "LDA": 10.0}, {"member": "2 Ta for Ti", "note": "By formal charges, its ions' shifts give a polarisation in µC/cm² of 14 in r²SCAN+rVV10, 13.1 in PBEsol and 14.5 in the LDA. Its own record lists a doubt.", "r²SCAN+rVV10": 7.4, "PBEsol": 5.6, "LDA": 8.0}, {"member": "2 interstitial H", "note": "By formal charges, its ions' shifts give a polarisation in µC/cm² of 14.8 in r²SCAN+rVV10, 15.2 in PBEsol and 15.5 in the LDA. Its own record lists a doubt.", "r²SCAN+rVV10": 7.8, "PBEsol": 5.8, "LDA": 8.8}], "agreement": {"margin": 0.3, "all methods": {"on_each_member's_sign": {"agree": 7, "disagree": 0}, "on_each_pair's_order": {"agree": 13, "disagree": 1, "too_close_to_tell": 7}}, "PBEsol against r²SCAN+rVV10": {"on_each_member's_sign": {"agree": 7, "disagree": 0}, "on_each_pair's_order": {"agree": 14, "disagree": 1, "too_close_to_tell": 6}, "mean_difference": -1.84, "mean_absolute_difference_as_percent_of_the_mean_size": 23.2, "mean_absolute_difference_in_changes_between_members_as_percent_of_their_mean_size": 47.3}, "LDA against r²SCAN+rVV10": {"on_each_member's_sign": {"agree": 7, "disagree": 0}, "on_each_pair's_order": {"agree": 14, "disagree": 0, "too_close_to_tell": 7}, "mean_difference": 0.886, "mean_absolute_difference_as_percent_of_the_mean_size": 11.2, "mean_absolute_difference_in_changes_between_members_as_percent_of_their_mean_size": 31.9}}}, {"quantity": "the permittivity between fields of ±1 MV/cm along the most polarisable axis", "methods_and_checks": ["DFT in VASP at 0 K, in small ordered cells, from structures that the learned potential PET-MAD proposed. Each functional has its own relaxations. Of the checks against measurements that bear on such cells, r²SCAN+rVV10 passed none and missed 1, as the members' records say. A doped cell is one arrangement in one shape of cell, either of which can decide the sign of a change."], "members": [{"member": "1 O vacancy", "note": "Its own record lists a doubt.", "r²SCAN+rVV10": 160.0, "PBEsol": 203.0, "LDA": 147.0}, {"member": "1 W for Ti", "note": "Its own record lists a doubt.", "r²SCAN+rVV10": 139.0, "PBEsol": 178.0, "LDA": 132.0}, {"member": "1 interstitial Be", "note": "Its own record lists a doubt.", "r²SCAN+rVV10": 183.0, "PBEsol": 245.0, "LDA": 170.0}, {"member": "2 F for O", "note": "Its own record lists a doubt.", "r²SCAN+rVV10": 140.0, "PBEsol": 180.0, "LDA": 131.0}, {"member": "2 Sb for Ti", "note": "Its own record lists a doubt.", "r²SCAN+rVV10": 128.0, "PBEsol": 160.0, "LDA": 121.0}, {"member": "2 Ta for Ti", "note": "Its own record lists a doubt.", "r²SCAN+rVV10": 162.0, "PBEsol": 210.0, "LDA": 156.0}, {"member": "2 interstitial H", "note": "Its own record lists a doubt.", "r²SCAN+rVV10": 170.0, "PBEsol": 219.0, "LDA": 153.0}], "agreement": {"margin": 5.1, "all methods": {"on_each_member's_sign": {"agree": 7, "disagree": 0}, "on_each_pair's_order": {"agree": 18, "disagree": 0, "too_close_to_tell": 3}}, "PBEsol against r²SCAN+rVV10": {"on_each_member's_sign": {"agree": 7, "disagree": 0}, "on_each_pair's_order": {"agree": 19, "disagree": 0, "too_close_to_tell": 2}, "mean_difference": 44.7, "mean_absolute_difference_as_percent_of_the_mean_size": 28.9, "mean_absolute_difference_in_changes_between_members_as_percent_of_their_mean_size": 47.4}, "LDA against r²SCAN+rVV10": {"on_each_member's_sign": {"agree": 7, "disagree": 0}, "on_each_pair's_order": {"agree": 18, "disagree": 0, "too_close_to_tell": 3}, "mean_difference": -10.3, "mean_absolute_difference_as_percent_of_the_mean_size": 6.7, "mean_absolute_difference_in_changes_between_members_as_percent_of_their_mean_size": 20.5}}}, {"quantity": "the gap, in eV", "methods_and_checks": ["DFT in VASP at 0 K, in small ordered cells, from structures that the learned potential PET-MAD proposed. Each functional has its own relaxations, but for the hybrids and any G₀W₀, which are on the r²SCAN+rVV10 structures. Of the checks against measurements that bear on such cells, HSE06 passed 1 and missed none, as the members' records say. A doped cell is one arrangement in one shape of cell, either of which can decide the sign of a change."], "members": [{"member": "1 O vacancy", "note": "Its own record lists a doubt.", "r²SCAN+rVV10": 2.4, "PBEsol": 2.06, "LDA": 2.02, "HSE06": 3.6, "dielectric-dependent hybrid": 3.36}, {"member": "1 W for Ti", "note": "Its own record lists a doubt.", "r²SCAN+rVV10": 2.35, "PBEsol": 1.99, "LDA": 1.96, "HSE06": 3.54, "dielectric-dependent hybrid": 3.26}, {"member": "1 interstitial Be", "note": "Its own record lists a doubt.", "r²SCAN+rVV10": 2.31, "PBEsol": 1.95, "LDA": 1.93, "HSE06": 3.49, "dielectric-dependent hybrid": 3.22}, {"member": "2 F for O", "note": "Its own record lists a doubt.", "r²SCAN+rVV10": 2.3, "PBEsol": 1.96, "LDA": 1.92, "HSE06": 3.49, "dielectric-dependent hybrid": 3.24}, {"member": "2 Sb for Ti", "note": "Its own record lists a doubt.", "r²SCAN+rVV10": 2.38, "PBEsol": 2.0, "LDA": 1.97, "HSE06": 3.57, "dielectric-dependent hybrid": 3.37}, {"member": "2 Ta for Ti", "note": "Its own record lists a doubt.", "r²SCAN+rVV10": 2.35, "PBEsol": 2.01, "LDA": 1.97, "HSE06": 3.55, "dielectric-dependent hybrid": 3.29}, {"member": "2 interstitial H", "note": "Its own record lists a doubt.", "r²SCAN+rVV10": 2.36, "PBEsol": 2.0, "LDA": 1.96, "HSE06": 3.56, "dielectric-dependent hybrid": 3.29}], "agreement": {"margin": 0.02, "all methods": {"on_each_member's_sign": {"agree": 7, "disagree": 0}, "on_each_pair's_order": {"agree": 12, "disagree": 0, "too_close_to_tell": 9}}, "PBEsol against r²SCAN+rVV10": {"on_each_member's_sign": {"agree": 7, "disagree": 0}, "on_each_pair's_order": {"agree": 13, "disagree": 0, "too_close_to_tell": 8}, "mean_difference": -0.354, "mean_absolute_difference_as_percent_of_the_mean_size": 15.1, "mean_absolute_difference_in_changes_between_members_as_percent_of_their_mean_size": 40.0}, "LDA against r²SCAN+rVV10": {"on_each_member's_sign": {"agree": 7, "disagree": 0}, "on_each_pair's_order": {"agree": 13, "disagree": 0, "too_close_to_tell": 8}, "mean_difference": -0.389, "mean_absolute_difference_as_percent_of_the_mean_size": 16.5, "mean_absolute_difference_in_changes_between_members_as_percent_of_their_mean_size": 31.1}, "HSE06 against r²SCAN+rVV10": {"on_each_member's_sign": {"agree": 7, "disagree": 0}, "on_each_pair's_order": {"agree": 14, "disagree": 0, "too_close_to_tell": 7}, "mean_difference": 1.19, "mean_absolute_difference_as_percent_of_the_mean_size": 50.8, "mean_absolute_difference_in_changes_between_members_as_percent_of_their_mean_size": 20.0}, "dielectric-dependent hybrid against r²SCAN+rVV10": {"on_each_member's_sign": {"agree": 7, "disagree": 0}, "on_each_pair's_order": {"agree": 14, "disagree": 0, "too_close_to_tell": 7}, "mean_difference": 0.94, "mean_absolute_difference_as_percent_of_the_mean_size": 40.0, "mean_absolute_difference_in_changes_between_members_as_percent_of_their_mean_size": 77.8}}}]}